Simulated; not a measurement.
{"fragment": "Ti(cyclo[CCHCHCHCHCH])(C6H6)", "formula": "TiC12H11", "abbreviations": {"C6H6": "benzene, C6H6"}, "face": "γ-TiAl(110)", "about": "Part of a network of reactions for the thermal atomic layer deposition of TiAl on itself. The slab was cut from the crystal at rev-vdW-DF2's lattice (a = 2.808, c = 4.064 Å), and is 8.4 Å thick, with its lowest 57% of atoms held and Al outermost. Its indices are those of the usual four-atom cell, whose a is √2 times that one. In rev-vdW-DF2 it had the lowest surface energy, by only 1 to 3%, of 8 endings of 5 low-index faces that aren't polar, each in its smallest cell, at chemical potentials midway between those of the film's equilibria with its two neighbouring solids. In rev-vdW-DF2's tests of this slab with Cl, CO and an adatom, a finer k-mesh than the energies' moved an energy of adsorption by up to 0.02 eV (1.3%), a wider cell (where the site was the same) by 0.02 eV (1.4%), and more held layers by 0.09 eV (6.0%), where the percentages are of those energies' mean size. The film is taken to be this form of the crystal, though it may grow in another, or be amorphous. The clean slab has no moment in rev-vdW-DF2, but r²SCAN+rVV10 has a magnetic state that is 5 meV an atom lower, which isn't used.", "method": "Plane-wave PAW DFT. rev-vdW-DF2 made the structures and vibrations, from starts that learned potentials proposed, and r²SCAN+rVV10, optB88-vdW and RPBE are single points on those structures. optB88-vdW is close kin to rev-vdW-DF2, so their agreement shows little, and RPBE has no dispersion, so it binds large fragments too weakly. A star marks what is adsorbed. Each fragment is alone in its cell on a clean face, where a film that grows is crowded and rough. Energies are electronic, with no zero-point energy unless they say so. The slab is Al64Ti48, with its lowest 64 atoms held, in a cell of 1.83 nm² by 27.5 Å, with a dipole correction. Its k-mesh is 2×2 shifted for structures and 2×2 shifted for energies, which are extrapolated from a Gaussian smearing of 0.2 eV. Each energy had a search for lower electronic states. rev-vdW-DF2's also tested for a magnet, and the other methods have spin only where it found one. Free molecules and solids were relaxed in rev-vdW-DF2 too, in cells and meshes of their own, and each method has one cutoff for them and the slab. Atoms count as bonded within 1.22 times the sum of their covalent radii plus 0.1 Å, and hollows of different stacking aren't told apart. Wavenumbers are with the slab held still, so by the reduced mass the stretch of a bond to one of its atoms is too low, by up to about half where that atom is much the lighter.", "search": "The learned potential PET-MAD relaxed 112 starts, which were made by docking it at random sites. It then tried 96 changes to the lowest. Another learned potential relaxed 144 more starts. DFT relaxed 3 of the proposed structures.", "known_errors": ["Against 9 binding energies of H, O and small molecules on Ru, Rh and Ir, derived from measurements, the mean absolute error was 0.33 eV (29% of the mean size) in rev-vdW-DF2, 0.49 (43%) in r²SCAN+rVV10, 0.33 (29%) in optB88-vdW and 0.29 (25%) in RPBE. In rev-vdW-DF2, all of them were too strong. RPBE's error is mostly that of NH₃ and two alkanes, which it binds too weakly or not at all. In rev-vdW-DF2, 7 differences between them of over 0.2 eV (0.61 on average) were 25% off, and 100% had the right sign. So rev-vdW-DF2 missed our pass mark (0.2 eV and 25%, with differences under 50% off and 85% right in sign). Trends between faces are barely tested. No measured case had a halogen, a precursor or a large ligand, or was on Mo or a compound.", "In all 26 whole reactions that were checked against tabulated enthalpies (of metal halides, carbonyls and RuO₄), all four methods put the way from the gaseous precursor to the film too far uphill, by a mean 1.6 to 1.9 eV a molecule (47% to 57% of the mean size). Their spread doesn't show this error, and how it's shared among the steps is unknown.", "A random 75 early fragments were searched again, about three times as hard and from another seed. In rev-vdW-DF2 that found a state over 0.1 eV lower (3% of a mean formation energy) in 6 of them, by at most 0.8 eV. The larger ones among them had had about 50 to 65 starts on PET-MAD, where later ones have 112."], "first_starts_that_became_something_else_on_PET-MAD": {"Ti(cyclo[CCCHCHCHCH])(C6H6)* + H*": 3, "Ti(cyclo[CCHCCHCHCH])(C6H6)* + H*": 2, "Ti([CH]1[CH][CH]2[CH][CH][CH]12)(cyclo[CCHCHCHCHCH])*": 1, "Ti(cyclo[CCHCHCHCHCH])2* + H*": 1, "others": 1}, "formation_energy_eV": {"reaction": "Ti(solid) + 12 CH4(g) → Ti(cyclo[CCHCHCHCHCH])(C6H6)* + 18.5 H2(g)", "rev-vdW-DF2": 11.33, "r²SCAN+rVV10": 12.96, "optB88-vdW": 11.12, "RPBE": 14.34, "range": "3.22 eV, 26% of their mean size (1.84 eV without RPBE)", "signs": "agree"}, "in_rev-vdW-DF2": {"bonded": "Ti to 4 Al and 1 Ti; C to 1 Al (×2)", "bonds_to_the_slab_Å": {"Ti1–Al(s)": [2.79, 2.81, 2.92, 2.97], "Ti1–Ti(s)": [2.85], "C2–Al(s)": [2.48], "C14–Al(s)": [2.07]}, "own_bonds_Å": {"Ti1–C2": 2.41, "Ti1–C4": 2.36, "C2–C4": 1.45, "Ti1–C6": 2.42, "C4–C6": 1.41, "Ti1–C8": 2.39, "C6–C8": 1.4, "Ti1–C10": 2.35, "C8–C10": 1.43, "Ti1–C12": 2.42, "C2–C12": 1.42, "C10–C12": 1.41, "Ti1–C14": 2.48, "C14–C15": 1.41, "C15–C17": 1.4, "C17–C19": 1.4, "C19–C21": 1.4, "C14–C23": 1.42, "C21–C23": 1.4}, "bader_charge_e": -0.34, "bader_charges_e": {"Ti1": 1.09, "C2": -0.3, "C4": -0.18, "C6": -0.09, "C8": -0.1, "C10": -0.14, "C12": -0.1, "C14": -0.69, "C15": -0.03, "C17": -0.03, "C19": -0.03, "C21": -0.03, "C23": -0.07}, "work_function_eV": {"clean": 4.27, "with_it": 3.7}, "d_band_centre_of_the_bonded_atoms_when_clean_eV": 1.13, "largest_move_of_a_slab_atom_Å": 0.11, "poses_and_their_eV_above_it_on_the_structures_mesh": [["Ti to 4 Al and 1 Ti; C to 1 Al (×2)", 0.0], ["C to 2 Al", 0.76]], "structure_Å": "Ti1 0.00 0.00 1.52; C2 -0.08 2.24 2.43; H3 -0.04 3.28 2.10; C4 1.14 1.59 2.85; H5 2.09 2.11 2.74; C6 1.02 0.45 3.67; H7 1.91 -0.03 4.07; C8 -0.24 -0.14 3.89; H9 -0.29 -1.06 4.47; C10 -1.43 0.41 3.34; H11 -2.40 -0.05 3.54; C12 -1.34 1.65 2.68; H13 -2.25 2.14 2.31; C14 0.09 -2.39 2.16; C15 -0.99 -3.01 2.84; H16 -2.00 -2.92 2.42; C17 -0.80 -3.75 4.00; H18 -1.65 -4.24 4.49; C19 0.48 -3.88 4.55; H20 0.64 -4.45 5.46; C21 1.57 -3.28 3.91; H22 2.58 -3.39 4.32; C23 1.38 -2.57 2.72; H24 2.25 -2.14 2.21; Ti(s) -0.12 0.06 -1.32; Al(s) 2.24 0.91 0.09; Al(s) -2.43 -0.73 0.08; Al(s) -0.02 2.53 -0.03; Al(s) -0.18 -2.40 0.11"}, "run_times": ["a search for a fragment's poses with the learned potential PET-MAD (136 atoms): 1,484 s on 16 vCPUs (AMD EPYC).", "relaxations with a learned potential, and not DFT (136 atoms): 38 s on one shared H100.", "rev-vdW-DF2 relaxation of a slab, 4 runs (112 to 136 atoms): 58 to 1,837 s each on 16 vCPUs (AMD EPYC, Intel Xeon).", "rev-vdW-DF2 single point on a slab, with a search for lower electronic states, 3 runs (112 to 136 atoms): 32 to 1,345 s each on 16 vCPUs (AMD EPYC, Intel Xeon).", "r²SCAN+rVV10 single point on a slab, with a search for lower electronic states, 2 runs (112 to 136 atoms): 96 to 180 s each on 16 vCPUs (AMD EPYC).", "optB88-vdW single point on a slab, with a search for lower electronic states, 2 runs (112 to 136 atoms): 51 to 53 s each on 16 vCPUs (AMD EPYC).", "RPBE single point on a slab, with a search for lower electronic states, 2 runs (112 to 136 atoms): 35 to 74 s each on 16 vCPUs (AMD EPYC, Intel Xeon).", "rev-vdW-DF2 force constants of an adsorbate by finite differences in the DFT code, 4 runs (136 atoms): 1,293 to 2,072 s each on 16 vCPUs (AMD EPYC, Intel Xeon)."]}